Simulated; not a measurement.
{"formula": "GdScSb", "space_group": "P4/nmm", "property": "Mössbauer parameters", "of": {"nucleus": "121Sb"}, "method": {"name": "r²SCAN+rVV10", "program": "dft", "known_error": "In our tests its isomer shifts missed 16 measured ones by 0.5 mm/s on average, and its quadrupole couplings missed 83 measured ones of various elements, three of them Sb's, by 10% in the median."}, "notes": ["The parameters are for atoms at rest. Velocities are for the γ ray of 37.13 keV. The coupling is eQVzz, for the ground level's tabulated quadrupole moment Q of −543 mb (Stone, IAEA, INDC(NDS)-0833, 2021).", "The hyperfine field rests on the calculated magnetic order, leaves out its orbital and dipolar parts, and isn't given as a value. At Sb in Pd₂MnSb it was 15% too large (Phys. Rev. C 13, OSTI 7362589).", "The isomer shift is against InSb, from the density at the nucleus by a straight line that is fitted to the measured shifts of 16 sites. In our tests that line put InSb itself at +0.47 mm/s, and not at zero. How well it ranks similar crystals hasn't been tested.", "Spin–orbit coupling is left out, which can move the gradients at and beside Gd and Sb. In our tests it moved some heavy elements' by next to nothing, and Bi's in Bi₂Se₃ by over half.", "The gradients are those of the magnetic state, whose order, uneven filling of the orbitals or slight distortion can give a site a gradient or an asymmetry that the structure's symmetry forbids.", "A range runs over a site's atoms, which the magnetic state makes differ.", "The remaining notes are on the crystal's structure and ground state.", "r²SCAN+rVV10 can give a metal moments that are too large, or that the real one lacks, and can choose the wrong order."], "caution": "The crystal's structure or ground state is in some doubt; see the notes after the results.", "structure": {"origin_choice": 2, "cell": {"a": 4.328, "c": 8.3}, "sites": [["Gd", "2c", 0.25, 0.25, 0.3543], ["Sc", "2a", 0.75, 0.25, 0], ["Sb", "2c", 0.25, 0.25, 0.7441]], "relaxed_in": "r²SCAN+rVV10", "starting_structure": "a calculated one from the Open Quantum Materials Database"}, "values": {"sites": {"Sb": {"isomer_shift_mm_per_s": 1.96, "quadrupole_coupling_mm_per_s": {"from": -1.62, "to": -1.55}, "Vzz_1e21_V_per_m2": {"from": 3.53, "to": 3.7}, "asymmetry": 0, "Vzz_axis": "along c (towards a neighbouring Gd)", "contact_hyperfine_field_T": null}}}, "ground_state": {"method": "r²SCAN+rVV10", "program": "dft", "energy_above_hull_meV_per_atom": 0, "magnetic_order": "ferrimagnetic"}, "notes_on_the_results": {"notes": ["At Sb the calculation gives a contact hyperfine field of −23.4 to +17.4 T, counted as positive along the crystal's net spin moment.", "By Löwdin's projections, Sb's valence shell holds 1.49 s and 3.94 p electrons, of which the p orbital along the axis of Vzz holds 1.32 electrons, and the two across it 1.31 each on average. These counts move charge from anions to cations, so they compare only between sites with like neighbours, and to about 0.03 electron. In our tests an imbalance of under 0.2 electron followed the gradient poorly. In a few test crystals an s electron was worth about −19 mm/s of shift, and a p electron +1.", "The remaining notes are on the crystal's structure and ground state.", "Learned potentials relaxed some other structures of this formula and put them higher, and DFT didn't calculate them, so one may still be lower."]}, "run_times": {"this_property": ["r²SCAN+rVV10 single point with electric field gradients, 2 runs (12 atoms, spin-polarised): 48 s (288 k-points) and 75 s (676 k-points) on 16 vCPUs (AMD EPYC).", "r²SCAN+rVV10 single point (12 atoms, 288 k-points, spin-polarised): 56 s on 16 vCPUs (AMD EPYC).", "Together these used 48 vCPU-minutes."]}}